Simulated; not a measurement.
{"material": "amorphous SiO₂/largely crystalline HfO₂ with an oxide layer of 50% B and 50% Zr", "family": "dipole layers between amorphous silica and largely crystalline hafnia", "design": {"dopant": "B", "codopant": "Zr", "share": 50}, "added_cations_1e14_per_cm2": {"B": 3.63, "Zr": 3.63}, "method": "Learned potentials made this structure. NEP89 quenched the two films, and PET-MAD relaxed them, and then, with every mass set to 25 u, melted the middle of the stack at 5000 K, held it at 3200 K for 4.5 ps, cooled it to 1400 K in 9 ps and then to 100 K, and relaxed it. r²SCAN at 500 eV (PAW, Γ point, dipole correction) then relaxed it for up to 12 steps, towards 0.12 eV/Å. Atoms tagged 0 stayed where the potentials put them, and those tagged 2 moved as one body. The undoped stacks' and crystalline oxides' values were calculated beforehand in the DFT code, with the same PAW files. A threshold shift is the vacuum step of a blank, which is the same stack with a layer of HfO₂, less this stack's.", "check_against_measurements": "This method missed its check: for six elements, differences between mean shifts were 0.32 V off, where 0.25 was allowed and predicting no change gives 0.44. That supports a large change's direction, and not its size. The other quantities are unchecked. No measured shift was compared for B. No measured shift was compared for Zr.", "limits": "There is no silicon channel, gate metal or fixed charge, and the layer was put at the interface by hand. The potentials have no explicit long-range electrostatics. PET-MAD's energies favour large dipoles more than r²SCAN's do, so it probably exaggerates differences between layers. The slab's free faces can set its gap. The melt's height is fixed by an assumed volume for each oxide, which the added thickness mostly repeats.", "note": "This is one small glass. Its step scatters from glass to glass by 0.6 to 1.2 V, depending on the layer, so only the mean of many is a prediction. A state's shares are as the DFT code divides it among the atoms, and another division would give other shares.", "zero_of_the_shifts": "The blank only adds HfO₂ to HfO₂, which should shift nothing, yet its vacuum step lies 0.26 ± 0.05 V from that of the stack with no layer, for an unknown cause. So the zero of these shifts is unsure by about that much, and those from the blank were mostly more negative than the measured ones. This layer's mean shift is negative from the blank and positive from the stack with no layer, so the calculation doesn't show which way it moves a threshold.", "threshold_shift_of_all_cells_V": {"mean": -0.126, "standard_error": 0.064, "cells": 127, "mean_from_the_stack_with_no_layer": 0.138}, "r2SCAN": {"vacuum_step_hafnia_less_silica_eV": -3.287, "slab_gap_eV": 2.756, "highest_filled_state_shares": {"O": 0.95, "Si": 0.02, "Hf": 0.01, "Zr": 0.01, "B": 0.01}, "lowest_empty_state_shares": {"O": 0.39, "Si": 0.0, "Hf": 0.61, "Zr": 0.0, "B": 0.0}, "threshold_shift_V": 1.457, "largest_force_left_eV_per_angstrom": 0.107, "dopants": {"B": {"effective_coordination_number": 2.91, "oxygen_bond_angstrom": 1.368, "share_of_its_oxygens_on_Si": 0.36, "share_of_its_oxygens_on_Hf": 0.36}, "Zr": {"effective_coordination_number": 4.39, "oxygen_bond_angstrom": 2.021, "share_of_its_oxygens_on_Si": 0.35, "share_of_its_oxygens_on_Hf": 0.55}}, "Si_O_Si_bridges": 39, "oxygens_on_one_Si": 18, "O_O_bonds": 0}, "structure_from_the_learned_potentials": {"cell_angstrom": [10.5, 10.5, 29.0], "elements": "O O Si O O Si O O O O Si Si O Si O O Si Si Si O Si O O O Si Si O O O O Si Si O O O O Si O O O O O Si O Si Si O Si O O O O Si O O O O O O O O Si O Si Si Si O O Si O O O O O Hf O O O O O O Hf Hf Hf Hf O Hf Hf O O O O O O O Hf O Hf O O O O O O Hf O Hf Hf O O Hf O Hf O O O O O Hf Hf Hf O O Hf O O O Hf O O O Hf Hf O O Hf O O O O Hf Hf O O Zr O Zr O Zr B O B O O Zr O O O O O B O O O B O", "tags": "1001110011011110011100101001010001101000000101000011000101100111111101012112212121111221111122222121122112221122212211111111222211122122121122221111111111111111111111", "positions_angstrom": [[10.345, 4.758, 11.87], [4.109, 6.675, 7.454], [1.584, 4.051, 7.977], [1.062, 8.297, 10.574], [8.682, 3.474, 9.654], [0.933, 3.784, 11.141], [2.352, 7.379, 5.701], [8.678, 5.124, 7.594], [3.932, 1.683, 10.222], [1.198, 9.635, 16.536], [1.629, 8.667, 6.421], [7.648, 3.437, 10.891], [3.876, 9.819, 16.395], [1.877, 9.148, 9.49], [0.463, 7.063, 13.012], [1.655, 8.47, 8.048], [7.398, 9.168, 8.51], [2.467, 0.167, 16.315], [8.123, 9.603, 11.526], [2.137, 3.609, 12.223], [3.836, 0.393, 6.279], [2.869, 3.189, 7.509], [1.248, 7.38, 18.573], [0.127, 3.354, 7.813], [4.323, 4.029, 16.177], [7.943, 5.652, 6.23], [7.91, 9.407, 5.41], [9.222, 8.452, 11.76], [6.96, 10.434, 7.59], [1.682, 0.292, 9.281], [5.672, 6.67, 7.874], [6.789, 10.482, 5.969], [5.194, 10.15, 5.729], [3.496, 9.413, 9.854], [2.251, 1.162, 17.652], [5.534, 3.272, 6.635], [0.315, 8.302, 12.055], [0.074, 8.82, 5.933], [6.182, 8.06, 8.57], [6.534, 6.389, 6.542], [7.602, 4.289, 5.358], [2.514, 9.981, 6.027], [3.943, 3.288, 6.28], [6.405, 2.439, 10.561], [9.007, 8.393, 6.136], [9.536, 2.458, 15.047], [3.984, 0.674, 7.884], [2.973, 6.073, 6.448], [8.116, 2.613, 7.261], [3.692, 1.853, 5.525], [0.213, 2.283, 11.106], [1.538, 4.204, 9.655], [9.042, 3.619, 8.109], [3.614, 4.779, 5.626], [7.008, 1.477, 5.325], [5.162, 6.762, 11.158], [8.846, 6.849, 5.583], [2.5, 1.063, 15.013], [8.884, 0.447, 11.94], [8.65, 8.45, 7.734], [5.913, 5.393, 8.842], [3.328, 0.507, 9.348], [6.725, 9.284, 12.299], [9.618, 1.845, 12.214], [4.876, 2.675, 11.075], [5.627, 5.376, 10.471], [5.328, 7.337, 14.394], [4.521, 4.223, 10.704], [7.038, 2.917, 6.095], [7.764, 9.694, 9.952], [1.665, 5.462, 7.199], [4.708, 2.453, 12.664], [0.556, 6.031, 23.669], [7.208, 9.79, 16.176], [7.989, 4.234, 19.556], [8.196, 7.772, 21.66], [5.476, 0.777, 21.855], [7.26, 1.237, 17.521], [8.241, 2.521, 23.614], [1.306, 4.577, 18.333], [0.551, 2.531, 23.674], [5.42, 6.03, 18.252], [2.931, 7.948, 19.566], [10.342, 5.978, 18.005], [2.809, 4.102, 19.556], [0.549, 9.534, 23.675], [6.949, 4.272, 23.242], [7.956, 7.865, 19.535], [4.805, 0.635, 18.361], [3.224, 6.235, 14.489], [9.005, 3.921, 14.698], [4.995, 5.544, 15.948], [8.197, 4.27, 21.656], [8.241, 9.517, 23.62], [5.476, 4.277, 21.852], [1.698, 7.782, 23.246], [0.226, 0.779, 21.858], [5.486, 9.421, 17.474], [2.946, 7.788, 21.659], [9.4, 2.537, 19.991], [4.234, 2.618, 19.894], [8.196, 0.769, 21.662], [5.476, 7.78, 21.854], [6.943, 2.407, 19.754], [8.183, 0.745, 19.49], [0.224, 7.782, 21.859], [4.361, 2.528, 22.141], [6.947, 7.772, 23.245], [6.896, 9.536, 19.149], [9.332, 9.455, 20.061], [1.696, 0.782, 23.249], [8.246, 6.016, 23.615], [9.612, 2.526, 22.143], [6.696, 7.375, 17.322], [5.8, 2.525, 23.669], [2.992, 9.533, 23.619], [9.213, 8.015, 17.913], [1.694, 2.424, 19.749], [5.641, 2.449, 18.188], [0.251, 9.361, 18.234], [9.883, 5.508, 13.69], [0.089, 2.466, 16.275], [4.113, 9.511, 20.104], [3.066, 0.774, 19.503], [2.947, 4.28, 21.656], [2.997, 6.032, 23.61], [2.994, 2.535, 23.618], [9.614, 6.026, 22.143], [9.799, 0.674, 18.235], [8.391, 1.278, 15.401], [9.328, 6.066, 19.865], [9.61, 9.529, 22.146], [6.945, 0.772, 23.246], [4.319, 7.796, 18.092], [5.803, 6.026, 23.666], [4.364, 6.029, 22.137], [3.869, 5.977, 19.883], [0.226, 4.277, 21.858], [9.702, 6.348, 16.171], [9.3, 4.173, 18.053], [1.701, 4.279, 23.244], [4.359, 9.529, 22.144], [5.799, 9.525, 23.672], [2.947, 0.786, 21.662], [0.228, 2.594, 18.223], [3.37, 9.008, 12.784], [2.874, 2.217, 13.406], [6.725, 6.213, 19.758], [5.109, 8.174, 12.531], [2.4, 5.14, 14.7], [1.005, 9.571, 12.798], [4.516, 6.41, 14.909], [10.294, 1.88, 13.7], [3.988, 4.257, 17.806], [8.174, 7.585, 15.838], [8.256, 6.816, 14.132], [1.11, 5.056, 14.644], [5.218, 2.733, 16.188], [7.034, 4.919, 11.163], [1.717, 9.69, 19.544], [7.649, 0.626, 16.308], [8.379, 2.903, 12.204], [3.111, 3.945, 15.107], [2.588, 0.669, 12.286], [2.328, 9.902, 12.655], [6.552, 4.33, 18.101]]}, "structure_after_r2SCAN": {"cell_angstrom": [10.5, 10.5, 29.0], "elements": "O O Si O O Si O O O O Si Si O Si O O Si Si Si O Si O O O Si Si O O O O Si Si O O O O Si O O O O O Si O Si Si O Si O O O O Si O O O O O O O O Si O Si Si Si O O Si O O O O O Hf O O O O O O Hf Hf Hf Hf O Hf Hf O O O O O O O Hf O Hf O O O O O O Hf O Hf Hf O O Hf O Hf O O O O O Hf Hf Hf O O Hf O O O Hf O O O Hf Hf O O Hf O O O O Hf Hf O O Zr O Zr O Zr B O B O O Zr O O O O O B O O O B O", "tags": "1001110011011110011100101001010001101000000101000011000101100111111101012112212121111221111122222121122112221122212211111111222211122122121122221111111111111111111111", "positions_angstrom": [[10.664, 4.666, 11.887], [4.109, 6.675, 7.454], [1.584, 4.051, 7.977], [1.255, 8.185, 10.631], [8.766, 3.464, 9.665], [1.163, 3.709, 11.038], [2.352, 7.379, 5.701], [8.678, 5.124, 7.594], [4.172, 1.527, 10.232], [1.97, 9.285, 16.359], [1.629, 8.667, 6.421], [7.808, 3.387, 10.945], [4.625, 9.585, 16.248], [1.998, 9.061, 9.501], [0.607, 7.01, 13.121], [1.655, 8.47, 8.048], [7.398, 9.168, 8.51], [3.187, -0.14, 16.125], [8.315, 9.565, 11.5], [2.42, 3.425, 11.999], [3.836, 0.393, 6.279], [2.869, 3.189, 7.509], [2.073, 7.121, 18.4], [0.127, 3.354, 7.813], [5.095, 3.792, 15.94], [7.943, 5.652, 6.23], [7.91, 9.407, 5.41], [9.403, 8.409, 11.793], [6.96, 10.434, 7.59], [1.803, 0.21, 9.409], [5.672, 6.67, 7.874], [6.789, 10.482, 5.969], [5.194, 10.15, 5.729], [3.638, 9.289, 9.789], [2.966, 0.871, 17.46], [5.534, 3.272, 6.635], [0.494, 8.217, 12.094], [0.074, 8.82, 5.933], [6.182, 8.06, 8.57], [6.534, 6.389, 6.542], [7.602, 4.289, 5.358], [2.514, 9.981, 6.027], [3.943, 3.288, 6.28], [6.614, 2.323, 10.681], [9.007, 8.393, 6.136], [10.154, 2.226, 14.917], [3.984, 0.674, 7.884], [2.973, 6.073, 6.448], [8.116, 2.613, 7.261], [3.692, 1.853, 5.525], [0.378, 2.257, 10.89], [1.655, 4.269, 9.601], [9.042, 3.619, 8.109], [3.614, 4.779, 5.626], [7.008, 1.477, 5.325], [5.291, 6.673, 11.211], [8.846, 6.849, 5.583], [3.105, 0.754, 14.843], [9.113, 0.413, 11.866], [8.65, 8.45, 7.734], [5.913, 5.393, 8.842], [3.45, 0.407, 9.372], [6.943, 9.262, 12.328], [9.882, 1.802, 12.066], [5.057, 2.555, 11.091], [5.744, 5.299, 10.472], [5.716, 7.287, 14.329], [4.701, 4.095, 10.706], [7.038, 2.917, 6.095], [7.861, 9.634, 9.956], [1.665, 5.462, 7.199], [4.856, 2.321, 12.678], [1.418, 5.795, 23.427], [7.907, 9.534, 16.006], [8.846, 4.003, 19.314], [9.058, 7.536, 21.418], [6.338, 0.541, 21.613], [8.058, 1.001, 17.316], [9.103, 2.284, 23.373], [2.156, 4.334, 18.065], [1.413, 2.295, 23.432], [6.264, 5.776, 18.041], [3.767, 7.692, 19.336], [11.184, 5.739, 17.746], [3.64, 3.864, 19.319], [1.411, 9.297, 23.433], [7.811, 4.035, 23.0], [8.77, 7.617, 19.302], [5.598, 0.454, 18.127], [3.727, 6.02, 14.512], [9.524, 3.675, 14.789], [5.684, 5.341, 15.736], [9.058, 4.033, 21.415], [9.103, 9.281, 23.378], [6.338, 4.04, 21.61], [2.56, 7.546, 23.004], [1.088, 0.543, 21.616], [6.231, 9.187, 17.325], [3.808, 7.552, 21.417], [10.258, 2.308, 19.753], [5.074, 2.394, 19.682], [9.058, 0.532, 21.42], [6.338, 7.544, 21.612], [7.786, 2.189, 19.521], [8.994, 0.511, 19.257], [1.086, 7.545, 21.617], [5.222, 2.291, 21.899], [7.809, 7.536, 23.003], [7.724, 9.316, 18.956], [10.163, 9.211, 19.841], [2.558, 0.545, 23.007], [9.108, 5.78, 23.373], [10.474, 2.29, 21.902], [7.56, 7.158, 17.22], [6.662, 2.289, 23.427], [3.854, 9.297, 23.378], [10.062, 7.75, 17.727], [2.537, 2.195, 19.52], [6.468, 2.254, 17.948], [1.072, 9.108, 18.08], [10.375, 5.259, 13.745], [0.83, 2.171, 16.032], [4.986, 9.261, 19.829], [3.884, 0.545, 19.265], [3.809, 4.043, 21.414], [3.859, 5.796, 23.368], [3.856, 2.298, 23.376], [10.476, 5.789, 21.901], [10.606, 0.422, 18.02], [9.123, 0.945, 15.185], [10.18, 5.823, 19.63], [10.472, 9.292, 21.904], [7.807, 0.536, 23.004], [5.126, 7.516, 17.848], [6.665, 5.789, 23.424], [5.226, 5.792, 21.896], [4.723, 5.732, 19.666], [1.088, 4.04, 21.616], [10.533, 6.17, 15.913], [10.152, 3.943, 17.813], [2.563, 4.043, 23.002], [5.221, 9.293, 21.903], [6.661, 9.288, 23.431], [3.809, 0.55, 21.421], [1.063, 2.334, 17.975], [3.562, 8.914, 12.816], [3.0, 2.077, 13.311], [7.56, 5.95, 19.569], [5.32, 8.14, 12.509], [3.001, 4.855, 14.635], [1.196, 9.457, 12.873], [5.045, 6.254, 14.826], [10.795, 1.822, 13.452], [4.842, 3.971, 17.605], [8.95, 7.436, 15.68], [8.611, 6.408, 14.207], [1.729, 4.653, 14.42], [6.045, 2.536, 15.946], [7.153, 4.855, 11.176], [2.569, 9.434, 19.359], [8.379, 0.35, 16.116], [8.662, 2.881, 12.214], [3.754, 3.696, 15.046], [2.73, 0.535, 12.177], [2.511, 9.794, 12.653], [7.414, 4.11, 17.864]]}, "run_times": ["melt and quench of 2 cells with the learned potential PET-MAD, 64 runs (166 atoms): 2,030 to 6,661 s each on 4 vCPUs (AMD EPYC, Intel Xeon).", "r²SCAN relaxation, 127 runs (166 atoms): 93 to 760 s each on 16 vCPUs (AMD EPYC, Intel Xeon).", "HSE06 single point, 4 runs (166 atoms): 392 to 608 s each on 16 vCPUs (AMD EPYC)."]}